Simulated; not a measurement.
{"series": "Ions by the loss of vinyl from MH2(vinyl), in the gas", "what_changes": "the central atom, M", "about": "These values are gathered from the members' own records, and the series may have further members that aren't given here. A pair of members is compared in the methods that have both. The methods disagree on it if two put it in opposite orders, each by more than any stated margin, and it's otherwise too close to tell if one is within that margin. Signs are counted likewise. A percentage is null where the mean size is within the margin. Agreement between methods doesn't show that they're right.", "quantities": [{"quantity": "the threshold at 0 K of dissociative attachment, with the electron on what is lost, in eV", "methods_and_checks": ["A threshold is the least energy that an electron has to bring for the parts at rest, with no barrier or resonance calculated, and a negative one means that the step gives out energy. Single points in PySCF, in a triple-zeta basis with diffuse functions (quadruple zeta for CCSD(T)), on ωB97X-D3(BJ) structures, with a shared spin–orbit shift and, unless the value is vertical, zero-point energy. A member may never have been made. Each ion has the lowest form that any start reached. Other isomers weren't searched for, and may lie lower. Thresholds of attachment aren't checked against measurements."], "members": [{"member": "e⁻ + BH2(vinyl) → BH2 + C2H3⁻", "ωB97M-V": 4.37, "PBE0-D3(BJ)": 4.39, "r²SCAN-D4": 4.23, "B2GP-PLYP-D3(BJ)": 4.36, "CCSD(T)": 4.31}, {"member": "e⁻ + AlH2(vinyl) → AlH2 + C2H3⁻", "ωB97M-V": 3.27, "PBE0-D3(BJ)": 3.2, "r²SCAN-D4": 3.13, "B2GP-PLYP-D3(BJ)": 3.28, "CCSD(T)": 3.23}, {"member": "e⁻ + SiH2(vinyl) → SiH2 + C2H3⁻", "ωB97M-V": 2.39, "PBE0-D3(BJ)": 2.83, "r²SCAN-D4": 2.91, "B2GP-PLYP-D3(BJ)": 2.65, "CCSD(T)": 2.49}, {"member": "e⁻ + GeH2(vinyl) → GeH2 + C2H3⁻", "ωB97M-V": 1.79, "PBE0-D3(BJ)": 2.1, "r²SCAN-D4": 2.15, "B2GP-PLYP-D3(BJ)": 2.01, "CCSD(T)": 1.89}, {"member": "e⁻ + SnH2(vinyl) → SnH2 + C2H3⁻", "ωB97M-V": 1.37, "PBE0-D3(BJ)": 1.57, "r²SCAN-D4": 1.58, "B2GP-PLYP-D3(BJ)": 1.48, "CCSD(T)": 1.39}, {"member": "e⁻ + PH2(vinyl) → PH2 + C2H3⁻", "ωB97M-V": 2.77, "PBE0-D3(BJ)": 2.84, "r²SCAN-D4": 2.69, "B2GP-PLYP-D3(BJ)": 2.79, "CCSD(T)": 2.74}, {"member": "e⁻ + AsH2(vinyl) → AsH2 + C2H3⁻", "ωB97M-V": 2.32, "PBE0-D3(BJ)": 2.47, "r²SCAN-D4": 2.35, "B2GP-PLYP-D3(BJ)": 2.42, "CCSD(T)": 2.34}, {"member": "e⁻ + SbH2(vinyl) → SbH2 + C2H3⁻", "ωB97M-V": 2.02, "PBE0-D3(BJ)": 2.16, "r²SCAN-D4": 2.04, "B2GP-PLYP-D3(BJ)": 2.13, "CCSD(T)": 2.04}], "agreement": {"margin": 0.05, "all methods": {"on_each_member's_sign": {"agree": 8, "disagree": 0}, "on_each_pair's_order": {"agree": 26, "disagree": 2}}, "PBE0-D3(BJ) against ωB97M-V": {"on_each_member's_sign": {"agree": 8, "disagree": 0}, "on_each_pair's_order": {"agree": 27, "disagree": 0, "too_close_to_tell": 1}, "mean_difference": 0.158, "mean_absolute_difference_as_percent_of_the_mean_size": 6.9, "mean_absolute_difference_in_changes_between_members_as_percent_of_their_mean_size": 17.6}, "r²SCAN-D4 against ωB97M-V": {"on_each_member's_sign": {"agree": 8, "disagree": 0}, "on_each_pair's_order": {"agree": 26, "disagree": 2}, "mean_difference": 0.0975, "mean_absolute_difference_as_percent_of_the_mean_size": 7.4, "mean_absolute_difference_in_changes_between_members_as_percent_of_their_mean_size": 26.0}, "B2GP-PLYP-D3(BJ) against ωB97M-V": {"on_each_member's_sign": {"agree": 8, "disagree": 0}, "on_each_pair's_order": {"agree": 28, "disagree": 0}, "mean_difference": 0.102, "mean_absolute_difference_as_percent_of_the_mean_size": 4.1, "mean_absolute_difference_in_changes_between_members_as_percent_of_their_mean_size": 10.5}, "CCSD(T) against ωB97M-V": {"on_each_member's_sign": {"agree": 8, "disagree": 0}, "on_each_pair's_order": {"agree": 28, "disagree": 0}, "mean_difference": 0.0162, "mean_absolute_difference_as_percent_of_the_mean_size": 1.9, "mean_absolute_difference_in_changes_between_members_as_percent_of_their_mean_size": 6.4}}}, {"quantity": "the threshold at 0 K of dissociative ionisation, in eV", "methods_and_checks": ["A threshold is the least energy that an electron has to bring for the parts at rest, with no barrier or resonance calculated, and a negative one means that the step gives out energy. Single points in PySCF, in a triple-zeta basis with diffuse functions (quadruple zeta for CCSD(T)), on ωB97X-D3(BJ) structures, with a shared spin–orbit shift and, unless the value is vertical, zero-point energy. A member may never have been made. Each ion has the lowest form that any start reached. Other isomers weren't searched for, and may lie lower. The check that follows covers only the members that are marked as within it. On 16 measured thresholds of dissociative ionisation (of halomethanes, three hydrides and three carbonyls), ωB97M-V is off by a mean of 0.25 eV (2.1%), which passes the limit of 3% that was set beforehand, as do its trends."], "members": [{"member": "e⁻ + BH2(vinyl) → BH2⁺ + C2H3 + 2 e⁻", "ωB97M-V": 13.22, "PBE0-D3(BJ)": 13.34, "r²SCAN-D4": 13.24, "B2GP-PLYP-D3(BJ)": 13.17, "CCSD(T)": 13.2}, {"member": "e⁻ + AlH2(vinyl) → AlH2⁺ + C2H3 + 2 e⁻", "ωB97M-V": 10.94, "PBE0-D3(BJ)": 10.93, "r²SCAN-D4": 10.87, "B2GP-PLYP-D3(BJ)": 10.94, "CCSD(T)": 11.0}, {"member": "e⁻ + SiH2(vinyl) → SiH2⁺ + C2H3 + 2 e⁻", "ωB97M-V": 12.13, "PBE0-D3(BJ)": 12.28, "r²SCAN-D4": 12.24, "B2GP-PLYP-D3(BJ)": 12.15, "CCSD(T)": 12.26}, {"member": "e⁻ + GeH2(vinyl) → GeH2⁺ (as loosely held pieces) + C2H3 + 2 e⁻", "note": "GeH2⁺ has 2 stretched or broken Ge–H bonds (2.19 Å) and 1 new H–H contact at a bonding distance (0.77 Å). Without the long bonds, its pieces are Ge (Hirshfeld charge +0.82) and H2 (Hirshfeld charge +0.18). So this value isn't comparable with an intact ion's.", "ωB97M-V": 11.23, "PBE0-D3(BJ)": 11.43, "r²SCAN-D4": 11.51, "B2GP-PLYP-D3(BJ)": 11.36, "CCSD(T)": 11.44}, {"member": "e⁻ + SnH2(vinyl) → SnH2⁺ (as loosely held pieces) + C2H3 + 2 e⁻", "note": "SnH2⁺ has 2 stretched or broken Sn–H bonds (2.47 Å) and 1 new H–H contact at a bonding distance (0.76 Å). Without the long bonds, its pieces are Sn (Hirshfeld charge +0.86) and H2 (Hirshfeld charge +0.14). So this value isn't comparable with an intact ion's.", "ωB97M-V": 9.78, "PBE0-D3(BJ)": 9.84, "r²SCAN-D4": 9.86, "B2GP-PLYP-D3(BJ)": 9.7, "CCSD(T)": 9.8}, {"member": "e⁻ + PH2(vinyl) → PH2⁺ + C2H3 + 2 e⁻", "ωB97M-V": 13.15, "PBE0-D3(BJ)": 13.36, "r²SCAN-D4": 13.31, "B2GP-PLYP-D3(BJ)": 13.19, "CCSD(T)": 13.2}, {"member": "e⁻ + AsH2(vinyl) → AsH2⁺ + C2H3 + 2 e⁻", "ωB97M-V": 12.33, "PBE0-D3(BJ)": 12.48, "r²SCAN-D4": 12.48, "B2GP-PLYP-D3(BJ)": 12.37, "CCSD(T)": 12.35}, {"member": "e⁻ + SbH2(vinyl) → SbH2⁺ + C2H3 + 2 e⁻", "ωB97M-V": 11.36, "PBE0-D3(BJ)": 11.42, "r²SCAN-D4": 11.38, "B2GP-PLYP-D3(BJ)": 11.34, "CCSD(T)": 11.31}], "agreement": {"margin": 0.05, "all methods": {"on_each_member's_sign": {"agree": 8, "disagree": 0}, "on_each_pair's_order": {"agree": 26, "disagree": 2}}, "PBE0-D3(BJ) against ωB97M-V": {"on_each_member's_sign": {"agree": 8, "disagree": 0}, "on_each_pair's_order": {"agree": 26, "disagree": 0, "too_close_to_tell": 2}, "mean_difference": 0.117, "mean_absolute_difference_as_percent_of_the_mean_size": 1.0, "mean_absolute_difference_in_changes_between_members_as_percent_of_their_mean_size": 6.5}, "r²SCAN-D4 against ωB97M-V": {"on_each_member's_sign": {"agree": 8, "disagree": 0}, "on_each_pair's_order": {"agree": 26, "disagree": 2}, "mean_difference": 0.0938, "mean_absolute_difference_as_percent_of_the_mean_size": 0.9, "mean_absolute_difference_in_changes_between_members_as_percent_of_their_mean_size": 9.1}, "B2GP-PLYP-D3(BJ) against ωB97M-V": {"on_each_member's_sign": {"agree": 8, "disagree": 0}, "on_each_pair's_order": {"agree": 26, "disagree": 0, "too_close_to_tell": 2}, "mean_difference": 0.01, "mean_absolute_difference_as_percent_of_the_mean_size": 0.4, "mean_absolute_difference_in_changes_between_members_as_percent_of_their_mean_size": 5.4}, "CCSD(T) against ωB97M-V": {"on_each_member's_sign": {"agree": 8, "disagree": 0}, "on_each_pair's_order": {"agree": 26, "disagree": 1, "too_close_to_tell": 1}, "mean_difference": 0.0525, "mean_absolute_difference_as_percent_of_the_mean_size": 0.6, "mean_absolute_difference_in_changes_between_members_as_percent_of_their_mean_size": 6.9}}}, {"quantity": "the threshold at 0 K of dissociative attachment, with the electron on what remains, in eV", "methods_and_checks": ["A threshold is the least energy that an electron has to bring for the parts at rest, with no barrier or resonance calculated, and a negative one means that the step gives out energy. Single points in PySCF, in a triple-zeta basis with diffuse functions (quadruple zeta for CCSD(T)), on ωB97X-D3(BJ) structures, with a shared spin–orbit shift and, unless the value is vertical, zero-point energy. A member may never have been made. Each ion has the lowest form that any start reached. Other isomers weren't searched for, and may lie lower. Thresholds of attachment aren't checked against measurements."], "members": [{"member": "e⁻ + BH2(vinyl) → BH2⁻ + C2H3", "note": "The singlet of BH2⁻ lies too close to its triplet to be sure of its spin.", "ωB97M-V": 4.8, "PBE0-D3(BJ)": 4.5, "r²SCAN-D4": 4.21, "B2GP-PLYP-D3(BJ)": 4.82, "CCSD(T)": 4.72}, {"member": "e⁻ + AlH2(vinyl) → AlH2⁻ + C2H3", "ωB97M-V": 2.86, "PBE0-D3(BJ)": 2.72, "r²SCAN-D4": 2.66, "B2GP-PLYP-D3(BJ)": 2.96, "CCSD(T)": 2.78}, {"member": "e⁻ + SiH2(vinyl) → SiH2⁻ + C2H3", "ωB97M-V": 2.11, "PBE0-D3(BJ)": 2.11, "r²SCAN-D4": 1.99, "B2GP-PLYP-D3(BJ)": 2.22, "CCSD(T)": 2.09}, {"member": "e⁻ + GeH2(vinyl) → GeH2⁻ + C2H3", "ωB97M-V": 1.48, "PBE0-D3(BJ)": 1.47, "r²SCAN-D4": 1.32, "B2GP-PLYP-D3(BJ)": 1.59, "CCSD(T)": 1.49}, {"member": "e⁻ + SnH2(vinyl) → SnH2⁻ + C2H3", "ωB97M-V": 0.93, "PBE0-D3(BJ)": 0.86, "r²SCAN-D4": 0.7, "B2GP-PLYP-D3(BJ)": 0.96, "CCSD(T)": 0.88}, {"member": "e⁻ + PH2(vinyl) → PH2⁻ + C2H3", "ωB97M-V": 2.25, "PBE0-D3(BJ)": 2.22, "r²SCAN-D4": 2.03, "B2GP-PLYP-D3(BJ)": 2.29, "CCSD(T)": 2.19}, {"member": "e⁻ + AsH2(vinyl) → AsH2⁻ + C2H3", "ωB97M-V": 1.84, "PBE0-D3(BJ)": 1.82, "r²SCAN-D4": 1.65, "B2GP-PLYP-D3(BJ)": 1.9, "CCSD(T)": 1.78}, {"member": "e⁻ + SbH2(vinyl) → SbH2⁻ + C2H3", "ωB97M-V": 1.41, "PBE0-D3(BJ)": 1.38, "r²SCAN-D4": 1.23, "B2GP-PLYP-D3(BJ)": 1.49, "CCSD(T)": 1.38}], "agreement": {"margin": 0.05, "all methods": {"on_each_member's_sign": {"agree": 8, "disagree": 0}, "on_each_pair's_order": {"agree": 27, "disagree": 0, "too_close_to_tell": 1}}, "PBE0-D3(BJ) against ωB97M-V": {"on_each_member's_sign": {"agree": 8, "disagree": 0}, "on_each_pair's_order": {"agree": 28, "disagree": 0}, "mean_difference": -0.075, "mean_absolute_difference_as_percent_of_the_mean_size": 3.4, "mean_absolute_difference_in_changes_between_members_as_percent_of_their_mean_size": 7.9}, "r²SCAN-D4 against ωB97M-V": {"on_each_member's_sign": {"agree": 8, "disagree": 0}, "on_each_pair's_order": {"agree": 27, "disagree": 0, "too_close_to_tell": 1}, "mean_difference": -0.236, "mean_absolute_difference_as_percent_of_the_mean_size": 10.7, "mean_absolute_difference_in_changes_between_members_as_percent_of_their_mean_size": 10.2}, "B2GP-PLYP-D3(BJ) against ωB97M-V": {"on_each_member's_sign": {"agree": 8, "disagree": 0}, "on_each_pair's_order": {"agree": 28, "disagree": 0}, "mean_difference": 0.0688, "mean_absolute_difference_as_percent_of_the_mean_size": 3.1, "mean_absolute_difference_in_changes_between_members_as_percent_of_their_mean_size": 3.3}, "CCSD(T) against ωB97M-V": {"on_each_member's_sign": {"agree": 8, "disagree": 0}, "on_each_pair's_order": {"agree": 28, "disagree": 0}, "mean_difference": -0.0463, "mean_absolute_difference_as_percent_of_the_mean_size": 2.2, "mean_absolute_difference_in_changes_between_members_as_percent_of_their_mean_size": 2.8}}}]}